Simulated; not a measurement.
{"formula": "YAlSi", "space_group": "I4_1md", "property": "Bader charges", "method": {"name": "r²SCAN, with Bader's analysis of the density", "program": "our DFT code", "known_error": "In our tests on over 100 crystals, our DFT code's and VASP's mean charges of an element differed by 0.01 e in the median, and by about 0.3 e at most, in perchlorates, where our DFT code's match a calculation with all the electrons."}, "notes": ["A Bader charge is not an oxidation state: in a salt it's usually smaller, and in an alloy it also counts how the atoms share the space.", "Our own script averages the atoms' charges, and gives any maximum of the density on a bond between two like atoms of a non-metal or metalloid to those atoms.", "Electrons between the atoms, as in an electride, count as an atom's unless the density has a maximum there."], "values": {"mean_charges_e": {"Y": 1.56, "Al": 1.12, "Si": -2.69}, "mean_basin_volumes_Å3": {"Y": 16.6, "Al": 12.3, "Si": 31.9}}, "structure": {"cell": {"a": 4.107, "c": 14.436}, "sites": [["Y", "4a", 0, 0, 0], ["Al", "4a", 0, 0, 0.416], ["Si", "4a", 0, 0, 0.5809]], "relaxed_in": "r²SCAN", "starting_structure": "a calculated one from the Alexandria database"}, "ground_state": {"method": "r²SCAN", "program": "our DFT code", "energy_above_hull_meV_per_atom": 0, "magnetic_order": "none"}, "run_times": {"this_property": ["Our DFT code, r²SCAN single point with Bader charges (6 atoms, 800 k-points): 16 s on 4 vCPUs (AMD EPYC)."]}}